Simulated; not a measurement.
{"formula": "ScCo", "space_group": "Pm-3m", "property": "orbital make-up of the electronic states", "method": {"name": "r²SCAN, with Löwdin's projections of the states", "program": "our DFT code", "known_error": "In our tests on 61 crystals, our DFT code and VASP agreed within 0.05 eV on a centre and 1 point on a share nine times in ten, but another choice of orbitals often changes a share by 10 to 60% of itself, and typically moves a centre by 0.1 eV, or by 0.3 for an early metal's d and 0.7 for a metal's p."}, "notes": ["Our DFT code projects the states on free atoms' orbitals, made orthogonal by Löwdin's method, and our own script averages over energy, so counts and shares are approximate.", "A shell's centre is the mean energy of the middle 80% of its filled states, over all its element's atoms, and its marks are the means around their 10% and 90% points. Its count includes its share of the bonds, so a formally empty shell has one too.", "Energies are from the Fermi level, and states are counted down to −12 eV, or −17 for Sc 3d. A shell may have gaps between its marks, so its centre is a mean and needn't be a level. Weight in a distant band can pull a mark far out, and the centre too.", "Densities of states are of both spins, and are converged to about 5%, except beside narrow peaks and in dips. Those at the Fermi level are averaged over about 0.1 eV, so beside a steep edge they take in its tail.", "The rest of the states lies in shells that aren't named, such as most elements' outer s, or in no orbital, as between the atoms. Most metals' empty p shells aren't projected on, so their neighbours' counts and shares take in part of that weight.", "The d shell of Sc is wide enough to take in part of the neighbours' states, so its weight in the filled states and at the Fermi level can be too high.", "The remaining notes are on the crystal's structure and ground state.", "r²SCAN can give a metal moments that are too large, or that the real one lacks, and can choose the wrong order."], "caution": "The crystal's structure or ground state is in some doubt; see the notes after the results.", "structure": {"cell": {"a": 3.138}, "sites": [["Sc", "1a", 0, 0, 0], ["Co", "1b", 0.5, 0.5, 0.5]], "relaxed_in": "r²SCAN", "starting_structure": "a measured one from the Crystallography Open Database"}, "values": {"filled_shells": {"Sc 3d": {"electrons_per_atom": 2.0, "centre_eV": -1.82, "lower_mark_eV": -3.4, "upper_mark_eV": -0.7}, "Co 3d": {"electrons_per_atom": 7.9, "centre_eV": -1.8, "lower_mark_eV": -2.9, "upper_mark_eV": -0.9}}, "states_at_the_fermi_level_per_eV_per_atom": 0.29, "mean_states_per_eV_per_atom_in_ranges_from_the_fermi_level": {"−1.5 to 0 eV": 1.51, "−0.3 to 0 eV": 0.24, "0 to 0.3 eV": 0.33, "0 to 1.5 eV": 0.6}, "shares_at_the_fermi_level_percent": {"Sc 3d": 41, "Co 3d": 21, "the rest": 38}, "states_at_the_fermi_level_per_eV_per_atom_of_its_element": {"Sc 3d": 0.23, "Co 3d": 0.12}}, "ground_state": {"method": "r²SCAN", "program": "our DFT code", "energy_above_hull_meV_per_atom": 0, "magnetic_order": "antiferromagnetic"}, "notes_on_the_results": {"notes": ["Within 1.5 eV of the Fermi level the density of states, per eV and atom and averaged over about 0.1 eV, is highest (3.28) at −1.30 eV. It stays above half of that from −1.63 to −0.78 eV. Within 1.5 eV of the Fermi level it is lowest (0.20) at −0.30 eV.", "The remaining notes are on the crystal's structure and ground state.", "In its magnetic order, a distortion strains the crystal by up to 1.5%, which is averaged out in the structure that is given."]}, "run_times": {"this_property": ["Our DFT code, r²SCAN single point with density of states (4 atoms, 726 k-points, 4,851-point k-mesh for the density of states, spin-polarised): 20 s on 4 vCPUs (AMD EPYC)."]}}